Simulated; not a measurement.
{"material": "amorphous Si₀.₅Sm₀.₅O₁.₂₇N₀.₃₂ on Si₃Ge", "family": "amorphous insulators on silicon, germanium and other cubic channels", "design": {"channel": "Si3Ge", "host": "Si", "guest": "Sm", "share": 0.5, "nitrogen": 0.2}, "what": "one periodic stack of amorphous Si₀.₅Sm₀.₅O₁.₂₇N₀.₃₂ and Si₃Ge(001), with two interfaces", "formula": "Sm24Ge24N18O73Si88", "method": "A stack is periodic, with two abrupt interfaces on Si₃Ge(001), and has no native oxide, interlayer, hydrogen or fixed charge. The insulator has just enough extra anions to take the electrons of the faces' cut bonds. The channel is an unstrained, ordered cell of eight atoms, and not a random alloy. The insulator was melted and quenched between the faces by the learned potential PET-MAD, with every mass set to 25 u, under restraints that keep the channel whole, its back bonds free of anions, the anions apart and the film unpolarised. Then r²SCAN relaxed it for up to about eight steps at one k-point, with the channel's inner planes held, and lined up the two sides by the potentials at their atoms. The insulator's edges are medians over 6 cells of the glass alone, which PET-MAD quenched and r²SCAN relaxed. They are from PBE0 with 1/ε∞ of exact exchange, in one snapshot of PET-MAD's zero-point and 300 K vibrations. The channel's edges are HSE06's at r²SCAN's lattice, with the valence edge raised as spin–orbit coupling raises r²SCAN's. The code is our DFT code, but for the channel's lattice and spin–orbit shift and the glass's ε∞, which are VASP's.", "check_against_measurements": {"summary": "This method failed its check, against internal photoemission from one group on 12 channels and photoemission from seven groups on silicon. Between channels, a change in the insulator's conduction edge over the channel's valence edge was 0.68 eV off (root mean square), where 0.5 was allowed and predicting no change gives 0.70. A change of insulator was 0.69 eV off for electrons, against 0.64, and 0.87 for holes, against 0.92. Without silica, both were about twice as far off as predicting no change. Against internal photoemission, the conduction edges of insulators other than silica lay 0.5 eV too low on silicon, on average, and 0.5 eV too high on germanium. Barriers for holes were 0.7 eV too high on average, and Al₂O₃'s and HfO₂'s on silicon 0.9 to 2.3 eV too high. Nine of the alloy channels weren't compared, SiGe among them. The channel's gap, which the barrier for electrons subtracts, is unchecked, as are the density, the permittivity and the bonds.", "properties": {}}, "known_limit": "Where our DFT code holds a lanthanide's 4f shell in the core, it uses pslibrary's PAW files with an added f projector. That projector was set by agreement with VASP, so a repeat in VASP isn't wholly independent.", "caveats": ["The potential feels no long-range field, and it sets where the ions near the interface end up, and so the interface's dipole. Melting eight pairs again in r²SCAN moved their mean barriers by up to 0.7 eV, and the standard errors leave that out.", "A stack has a gap if r²SCAN gives it over 0.3 eV at its one k-point. The others are averaged in, and the mean is unsound if they are the majority.", "The learned potential treated Sm as Y. DFT has Sm with its 4f shell in the core, so the edges leave out any 4f levels.", "By our own rule, a cell is partly crystallised if its cations' strongest Bragg peak is over half a perfect crystal's. Glassy ones have 0.15 to 0.4 of it, and some lie between.", "The hybrid's gaps of these glasses can miss those of real films by about 2 eV either way. Silica's is 9.9 eV against a measured 8.9 (Afanas'ev and Stesmans, 2000)."], "against_photoemission": "This very pair wasn't compared. In the check's Si₀.₅₇Hf₀.₄₃O₁.₂₆N₀.₄₉ on Si, the insulator's conduction edge over the channel's valence edge is 0.38 eV above one group's measured value, and the barrier for holes is 0.60 eV above one group's measured value. Nitrogen moves the valence edge, and this design may miss by another amount.", "this_stack": {"electron_barrier_ev": 2.536, "hole_barrier_ev": 1.983, "r2scan_gap_at_one_k_point_ev": 0.141}, "mean_of_all_stacks": {"electron_barrier_ev": 2.366, "hole_barrier_ev": 2.153, "percent_with_a_gap": 50.0}, "partly_crystallised": false, "strongest_bragg_peak_of_the_cations": 0.209, "mean_atom_of_the_channel_faces": {"bonds_to_insulator_anions": 1.812, "bonds_to_insulator_cations": 0.0, "bonds_along_the_face": 0.125, "share_with_under_four_bonds": 0.062}, "largest_force_left_ev_angstrom": 0.503, "quench_ps": 13.8, "structure_from_learned_potential": {"lattice_angstrom": [[10.99, 0.0, 0.0], [0.0, 10.99, 0.0], [0.0, 0.0, 32.133]], "sites_fractional": [["Si", 0.9891, 0.9681, 0.4202], ["Si", 0.2811, 0.296, 0.4344], ["Si", 0.0442, 0.5503, 0.4235], ["Si", 0.1995, 0.6986, 0.4138], ["Si", 0.5382, 0.0257, 0.4318], ["Si", 0.753, 0.2261, 0.4309], ["Si", 0.4779, 0.5107, 0.4308], ["Si", 0.7892, 0.7679, 0.4344], ["Ge", 0.1276, 0.3768, 0.3874], ["Si", 0.3894, 0.1409, 0.3913], ["Ge", 0.1243, 0.8667, 0.376], ["Si", 0.3743, 0.6243, 0.3807], ["Ge", 0.6258, 0.3764, 0.3932], ["Si", 0.878, 0.1203, 0.3831], ["Ge", 0.6331, 0.8704, 0.3894], ["Si", 0.8771, 0.6272, 0.3859], ["Si", 0.0017, 0.2503, 0.3431], ["Ge", 0.2612, 0.01, 0.3438], ["Si", 0.9916, 0.7435, 0.3384], ["Ge", 0.2494, 0.4971, 0.3397], ["Si", 0.5049, 0.2569, 0.3441], ["Ge", 0.7492, 0.9971, 0.3418], ["Si", 0.5031, 0.7543, 0.3431], ["Ge", 0.7491, 0.4979, 0.3448], ["Si", 0.1236, 0.1264, 0.2993], ["Si", 0.3764, 0.3736, 0.2993], ["Si", 0.1236, 0.6264, 0.2993], ["Si", 0.3764, 0.8736, 0.2993], ["Si", 0.6236, 0.1264, 0.2993], ["Si", 0.8764, 0.3736, 0.2993], ["Si", 0.6236, 0.6264, 0.2993], ["Si", 0.8764, 0.8736, 0.2993], ["Si", 0.9986, 0.0014, 0.2575], ["Si", 0.2514, 0.2486, 0.2575], ["Si", 0.9986, 0.5014, 0.2575], ["Si", 0.2514, 0.7486, 0.2575], ["Si", 0.4986, 0.0014, 0.2575], ["Si", 0.7514, 0.2486, 0.2575], ["Si", 0.4986, 0.5014, 0.2575], ["Si", 0.7514, 0.7486, 0.2575], ["Ge", 0.1236, 0.3736, 0.2147], ["Si", 0.3764, 0.1264, 0.2147], ["Ge", 0.1236, 0.8736, 0.2147], ["Si", 0.3764, 0.6264, 0.2147], ["Ge", 0.6236, 0.3736, 0.2147], ["Si", 0.8764, 0.1264, 0.2147], ["Ge", 0.6236, 0.8736, 0.2147], ["Si", 0.8764, 0.6264, 0.2147], ["Si", 0.9986, 0.2486, 0.171], ["Ge", 0.2514, 0.0014, 0.171], ["Si", 0.9986, 0.7486, 0.171], ["Ge", 0.2514, 0.5014, 0.171], ["Si", 0.4986, 0.2486, 0.171], ["Ge", 0.7514, 0.0014, 0.171], ["Si", 0.4986, 0.7486, 0.171], ["Ge", 0.7514, 0.5014, 0.171], ["Si", 0.1236, 0.1264, 0.1283], ["Si", 0.3764, 0.3736, 0.1283], ["Si", 0.1236, 0.6264, 0.1283], ["Si", 0.3764, 0.8736, 0.1283], ["Si", 0.6236, 0.1264, 0.1283], ["Si", 0.8764, 0.3736, 0.1283], ["Si", 0.6236, 0.6264, 0.1283], ["Si", 0.8764, 0.8736, 0.1283], ["Si", 0.0006, 0.9987, 0.0846], ["Si", 0.2498, 0.2455, 0.0863], ["Si", 0.0025, 0.4989, 0.0879], ["Si", 0.2484, 0.7527, 0.0862], ["Si", 0.5011, 0.9999, 0.0845], ["Si", 0.7445, 0.2546, 0.0858], ["Si", 0.5027, 0.5026, 0.0854], ["Si", 0.7543, 0.749, 0.0829], ["Ge", 0.1197, 0.3692, 0.0447], ["Si", 0.376, 0.1283, 0.0423], ["Ge", 0.1203, 0.8665, 0.0386], ["Si", 0.3821, 0.6363, 0.0457], ["Ge", 0.6157, 0.3722, 0.0385], ["Si", 0.8791, 0.1371, 0.0453], ["Ge", 0.6099, 0.8609, 0.0374], ["Si", 0.8952, 0.6241, 0.0424], ["Si", 0.9782, 0.2725, 0.9987], ["Ge", 0.2729, 0.9794, 0.9975], ["Si", 0.0475, 0.7008, 0.9936], ["Ge", 0.2671, 0.4911, 0.0081], ["Si", 0.4565, 0.2771, 0.9957], ["Ge", 0.7492, 0.0086, 0.0077], ["Si", 0.4604, 0.7505, 0.9882], ["Ge", 0.7785, 0.4854, 0.0015], ["N", 0.0752, 0.9061, 0.7942], ["O", 0.4526, 0.8271, 0.6349], ["Si", 0.1355, 0.1555, 0.9249], ["N", 0.4475, 0.3591, 0.6724], ["Sm", 0.8736, 0.4519, 0.5104], ["Si", 0.749, 0.4497, 0.7572], ["O", 0.2195, 0.2644, 0.4785], ["O", 0.2867, 0.7812, 0.8078], ["N", 0.6576, 0.1131, 0.4542], ["O", 0.1737, 0.0539, 0.5289], ["Si", 0.5206, 0.7107, 0.6119], ["Si", 0.0177, 0.7631, 0.782], ["Si", 0.1234, 0.6573, 0.5026], ["O", 0.9049, 0.7342, 0.8169], ["O", 0.2815, 0.003, 0.8308], ["Sm", 0.6217, 0.1805, 0.8543], ["O", 0.6991, 0.6475, 0.8863], ["Sm", 0.4157, 0.9854, 0.9076], ["Sm", 0.9782, 0.3475, 0.6027], ["Si", 0.4062, 0.485, 0.6474], ["N", 0.6126, 0.9398, 0.7295], ["Sm", 0.9878, 0.026, 0.7381], ["O", 0.1663, 0.6102, 0.9797], ["Si", 0.6265, 0.3063, 0.5549], ["Si", 0.8971, 0.5504, 0.6826], ["Si", 0.2524, 0.2672, 0.7421], ["O", 0.2327, 0.0554, 0.9455], ["Sm", 0.8765, 0.8642, 0.5207], ["N", 0.9569, 0.9561, 0.667], ["O", 0.683, 0.4323, 0.5357], ["N", 0.4673, 0.6755, 0.5649], ["O", 0.8499, 0.4326, 0.6561], ["Sm", 0.74, 0.2283, 0.6667], ["Si", 0.5619, 0.034, 0.6887], ["O", 0.049, 0.7717, 0.5216], ["O", 0.453, 0.948, 0.4643], ["O", 0.84, 0.8917, 0.8873], ["O", 0.0203, 0.3589, 0.8371], ["Si", 0.9599, 0.0366, 0.6223], ["O", 0.1012, 0.6019, 0.8788], ["O", 0.2497, 0.7728, 0.599], ["O", 0.2197, 0.3134, 0.7898], ["O", 0.2644, 0.2246, 0.5783], ["Sm", 0.934, 0.0026, 0.842], ["O", 0.0447, 0.2017, 0.9609], ["O", 0.8504, 0.2911, 0.4625], ["Sm", 0.0472, 0.7788, 0.6776], ["Sm", 0.5847, 0.5496, 0.8429], ["Si", 0.3173, 0.8816, 0.6252], ["O", 0.336, 0.9224, 0.7391], ["O", 0.0938, 0.0693, 0.6038], ["O", 0.3726, 0.5741, 0.8427], ["O", 0.6215, 0.9995, 0.8938], ["O", 0.0015, 0.1568, 0.796], ["Sm", 0.3084, 0.3897, 0.5401], ["Si", 0.2902, 0.0142, 0.7043], ["O", 0.8022, 0.1156, 0.7312], ["Si", 0.3907, 0.7239, 0.8394], ["O", 0.4816, 0.2885, 0.5449], ["Sm", 0.4493, 0.2337, 0.6171], ["O", 0.6667, 0.7309, 0.6077], ["N", 0.032, 0.5561, 0.4761], ["O", 0.8816, 0.3709, 0.9805], ["O", 0.8692, 0.6782, 0.6588], ["Si", 0.1666, 0.4638, 0.6763], ["O", 0.693, 0.1867, 0.5347], ["O", 0.7989, 0.9505, 0.7876], ["O", 0.7454, 0.7231, 0.481], ["O", 0.3795, 0.4052, 0.4476], ["O", 0.8865, 0.5078, 0.5744], ["Sm", 0.5418, 0.773, 0.5046], ["O", 0.1345, 0.3898, 0.6355], ["O", 0.5008, 0.2066, 0.9536], ["O", 0.2321, 0.912, 0.6669], ["O", 0.8825, 0.9475, 0.5892], ["O", 0.0642, 0.0974, 0.8853], ["O", 0.0041, 0.3203, 0.5366], ["O", 0.6056, 0.0904, 0.7935], ["N", 0.2009, 0.1282, 0.7225], ["O", 0.0489, 0.5566, 0.6863], ["Si", 0.732, 0.9317, 0.9185], ["O", 0.0991, 0.641, 0.7814], ["N", 0.2308, 0.5948, 0.5343], ["Sm", 0.2531, 0.9352, 0.4821], ["O", 0.8663, 0.0598, 0.5031], ["O", 0.8436, 0.356, 0.7808], ["N", 0.3654, 0.8641, 0.97], ["N", 0.3787, 0.8037, 0.8828], ["N", 0.947, 0.795, 0.736], ["O", 0.6987, 0.81, 0.9445], ["O", 0.7038, 0.5561, 0.7901], ["Si", 0.192, 0.8836, 0.8281], ["O", 0.4252, 0.1592, 0.8702], ["Sm", 0.0295, 0.1781, 0.4938], ["O", 0.8241, 0.1948, 0.8436], ["O", 0.6707, 0.9385, 0.5175], ["Sm", 0.9247, 0.6987, 0.8864], ["O", 0.8341, 0.5476, 0.7284], ["O", 0.3417, 0.8212, 0.5246], ["O", 0.1192, 0.8468, 0.871], ["Sm", 0.7669, 0.7497, 0.7674], ["N", 0.6459, 0.3145, 0.6075], ["O", 0.3236, 0.0043, 0.596], ["Si", 0.6576, 0.667, 0.9354], ["O", 0.9003, 0.1737, 0.6279], ["O", 0.2146, 0.2628, 0.9018], ["N", 0.6428, 0.386, 0.729], ["O", 0.5196, 0.7472, 0.8127], ["O", 0.4018, 0.276, 0.7472], ["O", 0.7601, 0.5743, 0.9555], ["N", 0.6489, 0.0405, 0.6463], ["Sm", 0.7151, 0.515, 0.6044], ["Si", 0.9199, 0.274, 0.8148], ["Si", 0.7168, 0.074, 0.5043], ["Sm", 0.4085, 0.3257, 0.9087], ["Sm", 0.1554, 0.5052, 0.823], ["O", 0.5758, 0.1762, 0.7069], ["O", 0.7809, 0.0274, 0.9542], ["O", 0.513, 0.6099, 0.4647], ["Sm", 0.4572, 0.9328, 0.7872], ["O", 0.515, 0.5901, 0.6434], ["O", 0.5673, 0.3703, 0.8677], ["O", 0.0929, 0.0302, 0.4501], ["O", 0.3776, 0.4345, 0.6011], ["O", 0.4127, 0.0507, 0.6761], ["Si", 0.5153, 0.3131, 0.7168], ["N", 0.3595, 0.3868, 0.9769], ["O", 0.2047, 0.7372, 0.4637], ["Sm", 0.1913, 0.1825, 0.8371], ["N", 0.5167, 0.6523, 0.9535], ["O", 0.1913, 0.3798, 0.7161], ["O", 0.284, 0.5528, 0.6675], ["Si", 0.3163, 0.7065, 0.5567], ["Sm", 0.7645, 0.8781, 0.6426], ["Si", 0.7059, 0.0365, 0.7594], ["O", 0.0117, 0.7503, 0.9478], ["Sm", 0.2171, 0.7254, 0.9166], ["Si", 0.2132, 0.0885, 0.576], ["N", 0.8983, 0.8699, 0.4448]]}, "structure_after_r2scan": {"lattice_angstrom": [[10.99, 0.0, 0.0], [0.0, 10.99, 0.0], [0.0, 0.0, 32.133]], "sites_fractional": [["Si", 0.9838, 0.9719, 0.421], ["Si", 0.2843, 0.2962, 0.4357], ["Si", 0.0483, 0.5568, 0.4236], ["Si", 0.2076, 0.6998, 0.4133], ["Si", 0.5344, 0.0246, 0.434], ["Si", 0.747, 0.2272, 0.4317], ["Si", 0.4798, 0.511, 0.4297], ["Si", 0.7914, 0.7624, 0.4365], ["Ge", 0.1268, 0.3754, 0.3887], ["Si", 0.3889, 0.1395, 0.3918], ["Ge", 0.1256, 0.8696, 0.3778], ["Si", 0.3769, 0.6245, 0.3793], ["Ge", 0.6257, 0.3763, 0.3921], ["Si", 0.8742, 0.123, 0.3833], ["Ge", 0.6308, 0.8679, 0.3912], ["Si", 0.8776, 0.6265, 0.3854], ["Si", 0.0008, 0.25, 0.3434], ["Ge", 0.2611, 0.0113, 0.3441], ["Si", 0.9938, 0.7458, 0.3396], ["Ge", 0.2484, 0.4959, 0.3404], ["Si", 0.5038, 0.2557, 0.3443], ["Ge", 0.7478, 0.9955, 0.3428], ["Si", 0.5046, 0.7544, 0.3427], ["Ge", 0.7496, 0.4985, 0.3441], ["Si", 0.1236, 0.1264, 0.2993], ["Si", 0.3764, 0.3736, 0.2993], ["Si", 0.1236, 0.6264, 0.2993], ["Si", 0.3764, 0.8736, 0.2993], ["Si", 0.6236, 0.1264, 0.2993], ["Si", 0.8764, 0.3736, 0.2993], ["Si", 0.6236, 0.6264, 0.2993], ["Si", 0.8764, 0.8736, 0.2993], ["Si", 0.9986, 0.0014, 0.2575], ["Si", 0.2514, 0.2486, 0.2575], ["Si", 0.9986, 0.5014, 0.2575], ["Si", 0.2514, 0.7486, 0.2575], ["Si", 0.4986, 0.0014, 0.2575], ["Si", 0.7514, 0.2486, 0.2575], ["Si", 0.4986, 0.5014, 0.2575], ["Si", 0.7514, 0.7486, 0.2575], ["Ge", 0.1236, 0.3736, 0.2147], ["Si", 0.3764, 0.1264, 0.2147], ["Ge", 0.1236, 0.8736, 0.2147], ["Si", 0.3764, 0.6264, 0.2147], ["Ge", 0.6236, 0.3736, 0.2147], ["Si", 0.8764, 0.1264, 0.2147], ["Ge", 0.6236, 0.8736, 0.2147], ["Si", 0.8764, 0.6264, 0.2147], ["Si", 0.9986, 0.2486, 0.171], ["Ge", 0.2514, 0.0014, 0.171], ["Si", 0.9986, 0.7486, 0.171], ["Ge", 0.2514, 0.5014, 0.171], ["Si", 0.4986, 0.2486, 0.171], ["Ge", 0.7514, 0.0014, 0.171], ["Si", 0.4986, 0.7486, 0.171], ["Ge", 0.7514, 0.5014, 0.171], ["Si", 0.1236, 0.1264, 0.1283], ["Si", 0.3764, 0.3736, 0.1283], ["Si", 0.1236, 0.6264, 0.1283], ["Si", 0.3764, 0.8736, 0.1283], ["Si", 0.6236, 0.1264, 0.1283], ["Si", 0.8764, 0.3736, 0.1283], ["Si", 0.6236, 0.6264, 0.1283], ["Si", 0.8764, 0.8736, 0.1283], ["Si", 0.0, 0.9981, 0.0852], ["Si", 0.249, 0.2448, 0.087], ["Si", 0.999, 0.5002, 0.0885], ["Si", 0.2452, 0.755, 0.0873], ["Si", 0.5014, 0.9986, 0.0853], ["Si", 0.7425, 0.2557, 0.0861], ["Si", 0.5022, 0.5024, 0.0863], ["Si", 0.7529, 0.7486, 0.0841], ["Ge", 0.1136, 0.3663, 0.0467], ["Si", 0.3742, 0.1246, 0.0437], ["Ge", 0.1159, 0.866, 0.0389], ["Si", 0.3769, 0.6348, 0.0487], ["Ge", 0.6134, 0.3732, 0.0388], ["Si", 0.8757, 0.1346, 0.0467], ["Ge", 0.6023, 0.8508, 0.0387], ["Si", 0.8873, 0.6229, 0.0432], ["Si", 0.9716, 0.2713, 0.0012], ["Ge", 0.2728, 0.9751, 0.0], ["Si", 0.0383, 0.6979, 0.9961], ["Ge", 0.2601, 0.4907, 0.0129], ["Si", 0.4523, 0.2754, 0.9985], ["Ge", 0.7446, 0.9987, 0.0114], ["Si", 0.4522, 0.7408, 0.9904], ["Ge", 0.7719, 0.4873, 0.0012], ["N", 0.0895, 0.9037, 0.7953], ["O", 0.4495, 0.8361, 0.6369], ["Si", 0.1338, 0.1571, 0.9286], ["N", 0.4788, 0.3772, 0.6823], ["Sm", 0.8565, 0.4795, 0.5068], ["Si", 0.7628, 0.446, 0.767], ["O", 0.2243, 0.2677, 0.48], ["O", 0.2873, 0.767, 0.8122], ["N", 0.6536, 0.1136, 0.4548], ["O", 0.1672, 0.0657, 0.5319], ["Si", 0.5133, 0.7169, 0.6143], ["Si", 0.0254, 0.7653, 0.7834], ["Si", 0.132, 0.667, 0.5016], ["O", 0.9159, 0.7502, 0.8207], ["O", 0.2966, 0.993, 0.8344], ["Sm", 0.6243, 0.1798, 0.8584], ["O", 0.6657, 0.628, 0.8854], ["Sm", 0.4035, 0.9833, 0.9072], ["Sm", 0.9741, 0.3589, 0.6], ["Si", 0.4164, 0.4924, 0.6564], ["N", 0.618, 0.9447, 0.7298], ["Sm", 0.9902, 0.0262, 0.7404], ["O", 0.1575, 0.608, 0.9847], ["Si", 0.6161, 0.3051, 0.5563], ["Si", 0.891, 0.5468, 0.6845], ["Si", 0.2432, 0.2657, 0.7416], ["O", 0.2293, 0.0575, 0.9507], ["Sm", 0.8809, 0.8658, 0.5237], ["N", 0.9433, 0.9561, 0.6686], ["O", 0.6687, 0.4317, 0.5362], ["N", 0.4536, 0.6697, 0.5697], ["O", 0.846, 0.4327, 0.6561], ["Sm", 0.7452, 0.2314, 0.667], ["Si", 0.56, 0.0507, 0.6944], ["O", 0.0738, 0.7995, 0.5146], ["O", 0.4521, 0.9463, 0.4667], ["O", 0.8273, 0.8757, 0.891], ["O", 0.0216, 0.3486, 0.8438], ["Si", 0.9547, 0.0328, 0.6234], ["O", 0.0856, 0.5959, 0.8816], ["O", 0.2411, 0.7793, 0.6037], ["O", 0.2008, 0.3176, 0.7872], ["O", 0.2439, 0.2286, 0.5875], ["Sm", 0.9424, 0.983, 0.8461], ["O", 0.0385, 0.199, 0.9642], ["O", 0.8387, 0.2969, 0.4638], ["Sm", 0.0456, 0.7788, 0.6762], ["Sm", 0.578, 0.5192, 0.8304], ["Si", 0.3135, 0.8891, 0.6278], ["O", 0.334, 0.9193, 0.7422], ["O", 0.0937, 0.047, 0.6078], ["O", 0.3626, 0.5594, 0.8491], ["O", 0.6131, 0.9953, 0.8968], ["O", 0.0083, 0.1478, 0.8009], ["Sm", 0.2922, 0.3962, 0.5499], ["Si", 0.2888, 0.0149, 0.7085], ["O", 0.8037, 0.1221, 0.7355], ["Si", 0.3918, 0.7076, 0.8433], ["O", 0.4693, 0.2876, 0.5501], ["Sm", 0.4507, 0.2304, 0.6243], ["O", 0.6567, 0.7423, 0.6054], ["N", 0.0334, 0.5741, 0.4756], ["O", 0.8773, 0.3714, 0.983], ["O", 0.8576, 0.6748, 0.6622], ["Si", 0.1655, 0.4704, 0.6751], ["O", 0.6779, 0.1833, 0.5357], ["O", 0.7994, 0.9493, 0.7894], ["O", 0.7592, 0.7069, 0.4829], ["O", 0.3817, 0.4067, 0.4458], ["O", 0.8755, 0.5288, 0.5726], ["Sm", 0.5353, 0.7719, 0.5076], ["O", 0.1364, 0.425, 0.629], ["O", 0.4999, 0.2134, 0.9557], ["O", 0.2334, 0.9187, 0.6701], ["O", 0.8737, 0.9478, 0.5908], ["O", 0.0705, 0.0943, 0.889], ["O", 0.0074, 0.3493, 0.5333], ["O", 0.6059, 0.0839, 0.7965], ["N", 0.1955, 0.1239, 0.7262], ["O", 0.0427, 0.5523, 0.6895], ["Si", 0.7175, 0.9173, 0.9205], ["O", 0.0969, 0.6385, 0.7817], ["N", 0.2181, 0.6039, 0.5393], ["Sm", 0.2419, 0.936, 0.4844], ["O", 0.8613, 0.0649, 0.5049], ["O", 0.8632, 0.3453, 0.7816], ["N", 0.3637, 0.8594, 0.9729], ["N", 0.3864, 0.791, 0.8859], ["N", 0.9525, 0.7947, 0.7377], ["O", 0.6715, 0.796, 0.9438], ["O", 0.7607, 0.5563, 0.8023], ["Si", 0.2003, 0.8786, 0.8302], ["O", 0.4124, 0.1724, 0.8711], ["Sm", 0.0218, 0.1958, 0.4918], ["O", 0.8281, 0.1881, 0.847], ["O", 0.6698, 0.9364, 0.5167], ["Sm", 0.8961, 0.6717, 0.8888], ["O", 0.8208, 0.5343, 0.7289], ["O", 0.3383, 0.8273, 0.5303], ["O", 0.1275, 0.8541, 0.8737], ["Sm", 0.7724, 0.7475, 0.7685], ["N", 0.6467, 0.3139, 0.6081], ["O", 0.3233, 0.0116, 0.5987], ["Si", 0.6337, 0.6518, 0.9344], ["O", 0.906, 0.1744, 0.6261], ["O", 0.2105, 0.2674, 0.9075], ["N", 0.6181, 0.3996, 0.7608], ["O", 0.5149, 0.7223, 0.8127], ["O", 0.391, 0.2723, 0.7502], ["O", 0.7506, 0.5705, 0.9536], ["N", 0.6336, 0.0604, 0.6491], ["Sm", 0.7016, 0.5204, 0.6052], ["Si", 0.9274, 0.2632, 0.819], ["Si", 0.7119, 0.0743, 0.505], ["Sm", 0.4046, 0.3462, 0.9113], ["Sm", 0.1511, 0.5006, 0.8243], ["O", 0.5846, 0.1883, 0.7162], ["O", 0.7703, 0.0073, 0.9579], ["O", 0.5172, 0.6064, 0.4646], ["Sm", 0.4639, 0.9193, 0.7899], ["O", 0.516, 0.6055, 0.6492], ["O", 0.5742, 0.3681, 0.8732], ["O", 0.0846, 0.0364, 0.4507], ["O", 0.3853, 0.4335, 0.6113], ["O", 0.4112, 0.0652, 0.6835], ["Si", 0.5183, 0.3212, 0.7293], ["N", 0.3527, 0.3851, 0.9834], ["O", 0.2307, 0.7241, 0.4636], ["Sm", 0.2035, 0.1828, 0.8393], ["N", 0.5001, 0.631, 0.9583], ["O", 0.1889, 0.3647, 0.7084], ["O", 0.2885, 0.5558, 0.6749], ["Si", 0.3065, 0.7119, 0.5613], ["Sm", 0.7446, 0.886, 0.6476], ["Si", 0.7084, 0.0386, 0.762], ["O", 0.9977, 0.7408, 0.9502], ["Sm", 0.2093, 0.7157, 0.918], ["Si", 0.2059, 0.09, 0.5797], ["N", 0.8916, 0.8732, 0.4443]]}, "definitions": "The barrier for holes is the channel's valence edge less the insulator's, and that for electrons is the insulator's conduction edge less the channel's. By our own rule, the glass's valence edge passes over one filled level for every 20 anions, which in oxides usually puts it 0.2 to 0.7 eV under the highest, and with nitrogen can put it further. Its conduction edge passes over up to as many empty levels that are spread over fewer than ten atoms.", "run_times": ["r²SCAN and HSE06 on the channel's crystal in our DFT code (8 atoms): 120 s on 16 vCPUs (Intel Xeon).", "melt, quench and vibrations of the glass with PET-MAD, 6 runs (109 atoms): 1,698 to 2,359 s each on 4 vCPUs (AMD EPYC).", "r²SCAN relaxation of the glass in our DFT code, 6 runs (109 atoms): 157 to 579 s each on 16 vCPUs (AMD EPYC, Intel Xeon).", "levels of the glass in our DFT code, once with HSE06 and twice with dielectric-dependent PBE0, 6 runs (109 atoms): 177 to 545 s each on 16 vCPUs (AMD EPYC, Intel Xeon).", "melt and quench of the insulator on the channel with PET-MAD, 10 runs (227 atoms): 694 to 3,083 s each on 16 vCPUs (AMD EPYC, Intel Xeon).", "r²SCAN relaxation of the stack in our DFT code, 10 runs (227 atoms): 159 to 442 s each on 16 vCPUs (AMD EPYC, Intel Xeon)."]}